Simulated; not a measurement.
{"formula": "Mg3ZrIr4", "space_group": "P4/mmm", "property": "relaxed structure and formation energy", "method": {"name": "r²SCAN", "program": "our DFT code", "known_error": "On alloys and other crystals with few anions or none in our tests, it missed measured formation enthalpies by 0.05 eV per atom and volumes by 1.5% on average. Its competing phases and elements may have used any of our builds. Put on one zero, their energies agreed within 0.13 meV per atom in nine of ten, but about one magnetic run in fifty ended in another state."}, "notes": ["A learned potential took the relaxation's first steps, and DFT finished it. No distortion of lower symmetry was looked for, except any that an order of spins or orbitals brings, so the crystal may be unstable against one.", "The values with spin–orbit coupling rest on a further run, with no atom moved. All the others leave it out. In our tests on six compounds, our DFT code and VASP differed by 0.01 eV per atom on average in the coupling's effect on the formation energy.", "The hull is built from a list of measured and predicted phases of these elements, in the same method. Most of those were relaxed by a learned potential and then loosely by DFT, which in a few left the potential's cell as it was.", "In our tests the cohesive energies of 22 transition metals missed by 0.4 eV per atom on average, and a compound carries its elements' errors in proportion.", "The states at the Fermi level are averaged over about 0.1 eV.", "A label such as Mg1 counts that element's sites, in the structure's order.", "The formation energy is relative to hcp Mg, ω-Zr (lower in r²SCAN than its usual form) and fcc Ir.", "Our list of phases has no other structure of this formula, so none was compared."], "structure": {"cell": {"a": 4.441, "c": 6.274}, "sites": [["Mg", "1a", 0, 0, 0], ["Mg", "1b", 0, 0, 0.5], ["Mg", "1c", 0.5, 0.5, 0], ["Zr", "1d", 0.5, 0.5, 0.5], ["Ir", "4i", 0, 0.5, 0.2445]], "relaxed_in": "r²SCAN", "before_relaxation": {"source": "a guess, made by putting other elements into another crystal's structure, and relaxing or resizing it with learned potentials", "space_group": "P4/mmm", "cell": {"a": 4.457, "c": 6.256}, "sites": [["Mg", "1a", 0, 0, 0], ["Mg", "1b", 0, 0, 0.5], ["Mg", "1c", 0.5, 0.5, 0], ["Zr", "1d", 0.5, 0.5, 0.5], ["Ir", "4i", 0, 0.5, 0.2462]]}}, "values": {"formation_energy_eV_per_atom": -0.614, "energy_above_hull_meV_per_atom": 7, "cohesive_energy_eV_per_atom": 5.53, "band_gap_eV": 0.0, "states_at_fermi_level_per_eV_per_atom": 0.32, "unenhanced_sommerfeld_coefficient_mJ_per_K2_per_mol_of_atoms": 0.75, "density_g_per_cm3": 12.52, "volume_Å3_per_atom": 15.47, "magnetic_order": "none", "formation_energy_with_spin_orbit_eV_per_atom": -0.589, "band_gap_with_spin_orbit_eV": 0.0, "states_at_fermi_level_with_spin_orbit_per_eV_per_atom": 0.34, "dimensions_of_bonding": 3, "is_polar": false, "nearest_neighbours_Å": {"Mg–Ir": 2.7, "Zr–Ir": 2.74}, "neighbours": {"Mg1": "8 Ir at 2.70 Å and 6 Mg at 3.14 Å", "Mg2": "8 Ir at 2.74 Å, 2 Mg at 3.14 Å and 4 Zr at 3.14 Å", "Mg3": "8 Ir at 2.70 Å, 2 Zr at 3.14 Å and 4 Mg at 3.14 Å", "Zr": "8 Ir at 2.74 Å and 6 Mg at 3.14 Å", "Ir": "6 Mg (4 at 2.70 and 2 at 2.74 Å), 2 Zr at 2.74 Å and 6 Ir (1 at 3.07, 4 at 3.14 and 1 at 3.21 Å)"}, "lowest_mixture_of_other_formulas": [{"formula": "Mg2ZrIr3", "space_group": "Cmmm", "share_of_atoms": 0.75, "formation_energy_eV_per_atom": -0.694, "structure_is_from": "Alexandria"}, {"formula": "MgIr", "space_group": "Cmce", "share_of_atoms": 0.25, "formation_energy_eV_per_atom": -0.401, "structure_is_from": "the Materials Project"}], "energy_above_that_mixture_meV_per_atom": 7}, "notes_on_the_results": {"notes": ["The relaxed crystal is itself among the listed phases, one built by analogy with a form of Mg₃ZrCd₄.", "No lower state came from starting with parallel spins."]}, "run_times": {"relaxation_and_ground_state": ["The learned potential PET-MAD, first guess at the structure, which DFT may not use (8 atoms): 11 s on 4 vCPUs (AMD EPYC).", "Our DFT code, r²SCAN single point, 5 runs (8 atoms): from 5 s (256 k-points, light settings) to 11 s (256 k-points, spin-polarised, light settings) on 4 vCPUs (AMD EPYC), summing to 43 s.", "Our DFT code, r²SCAN relaxation (8 atoms, 294 k-points, 5 steps): 13 s on 4 vCPUs (AMD EPYC).", "Our DFT code, r²SCAN relaxation (8 atoms, 720 k-points, 4 steps): 9 s on 16 vCPUs (AMD EPYC).", "Our DFT code, r²SCAN single point with band energies (8 atoms, 392 k-points, bands at 186 k-points): 15 s on 4 vCPUs (AMD EPYC).", "Our DFT code, r²SCAN single point with density of states (8 atoms, 245 k-points, 1,960-point k-mesh for the density of states): 13 s on 4 vCPUs (AMD EPYC).", "Our DFT code, r²SCAN+SOC single point with density of states (8 atoms, 245 k-points, 1,960-point k-mesh for the density of states): 21 s on 16 vCPUs (AMD EPYC).", "Together these used 14 vCPU-minutes."]}}